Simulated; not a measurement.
{"series": "XPS lines: Impurities in place of the oxide's cation at interface 1, in a stack of amorphous HfO₂ and amorphous SiO₂ between TiN(001) electrodes with 1.7 more O per nm², by the element", "what_changes": "the element. The atom with the hole differs too, as each member says", "about": "These values are gathered from the members' own records, and the series may have further members that aren't given here. A pair of members is compared in the methods that have both. The methods disagree on it if two put it in opposite orders, each by more than any stated margin, and it's otherwise too close to tell if one is within that margin. Signs are counted likewise. A percentage is null where the mean size is within the margin. Agreement between methods doesn't show that they're right.", "quantities": [{"quantity": "the change that the defect makes in an atom's N 1s binding energy, in eV", "methods_and_checks": ["XPS binding energies by ΔSCF in VASP 6.6.1, with plane waves to 420 eV and PAW potentials, in the meta-GGA r²SCAN, the meta-GGA LAK and the GGA PBEsol, each self-consistent. A binding energy is the total energy with one core electron taken from one atom, less the ground state's, with the atoms held. The valence electrons relax about the hole. The hole is spherical and has no spin, and the other core electrons are frozen, so there are no multiplets, spin–orbit splittings, satellites or widths. The structures were relaxed beforehand in our DFT code's r²SCAN. The runs have the one k-point (¼, ¼, 0), 0.2 eV of Gaussian smearing and no spin. The electron goes to the Fermi level, so the cell stays neutral. The hole's periodic images are removed by this study's own model of a Gaussian charge between grounded plates, with the oxide's calculated optical permittivity. The metal's electrons screen the hole, partly on its own atom, whose gain is counted in the bands within about 1 eV of the Fermi level. Holes are made only in the metal and within about 5.5 Å of it, since in so small a cell a further one and its images can pull the oxide's conduction band down to the Fermi level. The defect has the lowest form that a search found near its site, from starts that were built by rule or proposed by learned potentials. It's named as it was built, and its bonds show what it became. Only a few of the added and near atoms have a hole. Most near ones were picked for a bond to an added atom or for the largest change of their potential in our DFT code, so they aren't typical. The Fermi level sets its charge. Its own images are removed by that model too, with the static permittivity and a charge that is fitted to the far atoms' levels. Each binding energy is calculated as a difference from the same line in a gas, and put on an absolute scale by the measured N 1s at 405.56 eV in NH₃ (as given in Huang, J. Chem. Theory Comput., 20, 7990, 2024). A shift uses no measured value. Against measurements, this study's HSE06 values (r²SCAN's at metals) were off on average by 0.32 eV (28.4%) in 55 shifts of atoms at interfaces or defects (with the right sign in 50 of the 51 of 0.3 eV or more), 0.33 eV (12.1%) in 16 shifts between layers (with the right sign in 16 of the 16 of 0.3 eV or more) and 0.42 eV (42% of a typical shift of 1 eV) in 38 lines counted from another element's or from a metal's Fermi level. Our marks are 25% with nine right signs in ten for each of the first two groups, and 0.5 eV for the third. By those, the first misses. Without GeO₂'s values, whose miss led us to change Ge's PAW file, the first group was 0.29 eV (26.6%) off, and the first misses. 49 more measured values have no calculated one. A measured peak's assignment to a bonding is itself often inferred, and some were measured on another shell, as Ga's and Ge's 3d. As a test of the frozen core, HSE06's shifts between gas molecules were set against all-electron ΔSCF in PySCF: N 1s was, on average over 5 shifts, 0.07 eV (2%) off. Each value is one atom's, in one small model, and atoms of one bonding differ by a few tenths of an eV in a glass. The core is frozen but for the hole."], "members": [{"member": "Al in place of Hf (built at Hf140), 2.4 Å into the amorphous HfO₂ from the electrode's outer plane at interface 1: N112, 2.4 Å from the defect's centre, with bonds to five Ti", "note": "With the defect, 5 bonds beyond the defect's own atoms have formed or broken, so the changes include a rearrangement of the stack.", "r²SCAN": -0.12, "LAK": -0.13, "PBEsol": -0.11}, {"member": "La in place of Hf (built at Hf140), 2.9 Å into the amorphous HfO₂ from the electrode's outer plane at interface 1: N112, bonded to the added La, with bonds to five Ti and one La", "note": "With the defect, 5 bonds beyond the defect's own atoms have formed or broken, so the changes include a rearrangement of the stack.", "r²SCAN": -0.06, "LAK": -0.08, "PBEsol": -0.06}, {"member": "Si in place of Hf (built at Hf140), 3.4 Å into the amorphous HfO₂ from the electrode's outer plane at interface 1: N112, 3.5 Å from the defect's centre, with bonds to five Ti", "note": "With the defect, 5 bonds beyond the defect's own atoms have formed or broken, so the changes include a rearrangement of the stack.", "r²SCAN": -0.25, "LAK": -0.26, "PBEsol": -0.24}, {"member": "Ti in place of Hf (built at Hf140), 2.1 Å into the amorphous HfO₂ from the electrode's outer plane at interface 1: N112, bonded to the added Ti, with bonds to six Ti", "note": "With the defect, 25 bonds beyond the defect's own atoms have formed or broken, so the changes include a rearrangement of the stack.", "r²SCAN": 0.49, "LAK": 0.5, "PBEsol": 0.47}], "agreement": {"margin": 0.1, "all methods": {"on_each_member's_sign": {"agree": 3, "disagree": 0, "too_close_to_tell": 1}, "on_each_pair's_order": {"agree": 5, "disagree": 0, "too_close_to_tell": 1}}, "LAK against r²SCAN": {"on_each_member's_sign": {"agree": 3, "disagree": 0, "too_close_to_tell": 1}, "on_each_pair's_order": {"agree": 5, "disagree": 0, "too_close_to_tell": 1}, "mean_difference": -0.0075, "mean_absolute_difference_as_percent_of_the_mean_size": 5.4, "mean_absolute_difference_in_changes_between_members_as_percent_of_their_mean_size": 3.9}, "PBEsol against r²SCAN": {"on_each_member's_sign": {"agree": 3, "disagree": 0, "too_close_to_tell": 1}, "on_each_pair's_order": {"agree": 5, "disagree": 0, "too_close_to_tell": 1}, "mean_difference": 0.0, "mean_absolute_difference_as_percent_of_the_mean_size": 4.3, "mean_absolute_difference_in_changes_between_members_as_percent_of_their_mean_size": 4.4}}}, {"quantity": "the change that the defect makes in an atom's O 1s binding energy, in eV", "methods_and_checks": ["XPS binding energies by ΔSCF in VASP 6.6.1, with plane waves to 420 eV and PAW potentials, in the meta-GGA r²SCAN, the meta-GGA LAK and the GGA PBEsol, each self-consistent. A binding energy is the total energy with one core electron taken from one atom, less the ground state's, with the atoms held. The valence electrons relax about the hole. The hole is spherical and has no spin, and the other core electrons are frozen, so there are no multiplets, spin–orbit splittings, satellites or widths. The structures were relaxed beforehand in our DFT code's r²SCAN. The runs have the one k-point (¼, ¼, 0), 0.2 eV of Gaussian smearing and no spin. The electron goes to the Fermi level, so the cell stays neutral. The hole's periodic images are removed by this study's own model of a Gaussian charge between grounded plates, with the oxide's calculated optical permittivity. The metal's electrons screen the hole, partly on its own atom, whose gain is counted in the bands within about 1 eV of the Fermi level. Holes are made only in the metal and within about 5.5 Å of it, since in so small a cell a further one and its images can pull the oxide's conduction band down to the Fermi level. The defect has the lowest form that a search found near its site, from starts that were built by rule or proposed by learned potentials. It's named as it was built, and its bonds show what it became. Only a few of the added and near atoms have a hole. Most near ones were picked for a bond to an added atom or for the largest change of their potential in our DFT code, so they aren't typical. The Fermi level sets its charge. Its own images are removed by that model too, with the static permittivity and a charge that is fitted to the far atoms' levels. Each binding energy is calculated as a difference from the same line in a gas, and put on an absolute scale by the measured O 1s at 539.9 eV in H₂O (as given in Huang, J. Chem. Theory Comput., 20, 7990, 2024). A shift uses no measured value. Against measurements, this study's HSE06 values (r²SCAN's at metals) were off on average by 0.32 eV (28.4%) in 55 shifts of atoms at interfaces or defects (with the right sign in 50 of the 51 of 0.3 eV or more), 0.33 eV (12.1%) in 16 shifts between layers (with the right sign in 16 of the 16 of 0.3 eV or more) and 0.42 eV (42% of a typical shift of 1 eV) in 38 lines counted from another element's or from a metal's Fermi level. Our marks are 25% with nine right signs in ten for each of the first two groups, and 0.5 eV for the third. By those, the first misses. Without GeO₂'s values, whose miss led us to change Ge's PAW file, the first group was 0.29 eV (26.6%) off, and the first misses. 49 more measured values have no calculated one. A measured peak's assignment to a bonding is itself often inferred, and some were measured on another shell, as Ga's and Ge's 3d. Of the shifts in the first two groups, O's 12 were 0.50 eV (32.1%) off. As a test of the frozen core, HSE06's shifts between gas molecules were set against all-electron ΔSCF in PySCF: O 1s was, on average over 15 shifts, 0.02 eV (1%) off. Each value is one atom's, in one small model, and atoms of one bonding differ by a few tenths of an eV in a glass. The core is frozen but for the hole."], "members": [{"member": "Al in place of Hf (built at Hf140), 2.4 Å into the amorphous HfO₂ from the electrode's outer plane at interface 1: O233, 3.2 Å from the defect's centre, with bonds to two Hf", "note": "With the defect, 5 bonds beyond the defect's own atoms have formed or broken, so the changes include a rearrangement of the stack.", "r²SCAN": -0.56, "LAK": -0.54, "PBEsol": -0.54}, {"member": "La in place of Hf (built at Hf140), 2.9 Å into the amorphous HfO₂ from the electrode's outer plane at interface 1: O165, bonded to the added La, with bonds to two Hf, one La and one Ti", "note": "With the defect, 5 bonds beyond the defect's own atoms have formed or broken, so the changes include a rearrangement of the stack.", "r²SCAN": -0.44, "LAK": -0.44, "PBEsol": -0.41}, {"member": "La in place of Hf (built at Hf140), 2.9 Å into the amorphous HfO₂ from the electrode's outer plane at interface 1: O213, bonded to the added La, with bonds to two Hf, one La and one Ti", "note": "With the defect, 5 bonds beyond the defect's own atoms have formed or broken, so the changes include a rearrangement of the stack.", "r²SCAN": -0.45, "LAK": -0.45, "PBEsol": -0.42}, {"member": "Si in place of Hf (built at Hf140), 3.4 Å into the amorphous HfO₂ from the electrode's outer plane at interface 1: O233, bonded to the added Si, with bonds to two Hf and one Si", "note": "With the defect, 5 bonds beyond the defect's own atoms have formed or broken, so the changes include a rearrangement of the stack.", "r²SCAN": 1.09, "LAK": 1.16, "PBEsol": 1.01}, {"member": "Ti in place of Hf (built at Hf140), 2.1 Å into the amorphous HfO₂ from the electrode's outer plane at interface 1: O233, 3.6 Å from the defect's centre, with bonds to three Hf", "note": "With the defect, 25 bonds beyond the defect's own atoms have formed or broken, so the changes include a rearrangement of the stack.", "r²SCAN": 0.38, "LAK": 0.39, "PBEsol": 0.38}], "agreement": {"margin": 0.1, "all methods": {"on_each_member's_sign": {"agree": 5, "disagree": 0}, "on_each_pair's_order": {"agree": 7, "disagree": 0, "too_close_to_tell": 3}}, "LAK against r²SCAN": {"on_each_member's_sign": {"agree": 5, "disagree": 0}, "on_each_pair's_order": {"agree": 7, "disagree": 0, "too_close_to_tell": 3}, "mean_difference": 0.02, "mean_absolute_difference_as_percent_of_the_mean_size": 3.4, "mean_absolute_difference_in_changes_between_members_as_percent_of_their_mean_size": 3.9}, "PBEsol against r²SCAN": {"on_each_member's_sign": {"agree": 5, "disagree": 0}, "on_each_pair's_order": {"agree": 9, "disagree": 0, "too_close_to_tell": 1}, "mean_difference": 0.0, "mean_absolute_difference_as_percent_of_the_mean_size": 5.5, "mean_absolute_difference_in_changes_between_members_as_percent_of_their_mean_size": 6.1}}}]}